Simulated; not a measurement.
{"material": "amorphous Ti₀.₉Sc₀.₁O₁.₉₅ on monolayer MoTe₂", "family": "amorphous insulators on monolayer channels", "design": {"channel": "MoTe2", "host": "Ti", "guest": "Sc", "share": 0.1, "nitrogen": 0}, "what": "one periodic stack of amorphous Ti₀.₉Sc₀.₁O₁.₉₅ and monolayer MoTe₂, with two interfaces", "formula": "Mo12Sc4Ti40H8O90Te24", "method": "A stack is periodic, with one perfect trigonal prismatic sheet of 12 formula units between the two faces of a film of the insulator. The film was melted and quenched alone by the learned potential PET-MAD, with every mass set to 25 u, and four hydrogens on each face, which extra anions balance (two H₂O in an oxide). Restraints kept it within 21 Å, the anions apart, and each hydrogen on an anion near its face. That potential, with D3's dispersion, laid the sheet on the film and set the stack's height. Then r²SCAN+rVV10 relaxed its atoms for up to about eight steps at Γ, and r²SCAN at one other k-point lined up the sheet and the film's middle by the potentials at their atoms. The insulator's edges are medians over 6 cells of the glass alone, which PET-MAD quenched and r²SCAN relaxed. They are from PBE0 with 1/ε∞ of exact exchange, in one snapshot of PET-MAD's zero-point and 300 K vibrations. The sheet is cut from the 2H crystal, as r²SCAN+rVV10 relaxes that. Its edges are the free sheet's in HSE06, each moved as spin–orbit coupling moves r²SCAN's. The code is our DFT code, but for the crystal, the spin–orbit shifts and the glass's ε∞, which are VASP's.", "check_against_measurements": {"summary": "This method failed its check, against 20 barriers for holes by photoemission on MoS₂ and WS₂ of one or more layers. A change of insulator was 1.31 eV off (root mean square), where 0.5 was allowed and predicting no change gives 1.28. The values were 1.0 eV off, and the worst, one each of TiO₂ and ZnO, 2.5 eV. Three changes of channel on silica were 0.95 eV off, against 0.57. Six conduction edges by internal photoemission were from 0.4 eV too low to 1.4 eV too high. These figures are from before hydrogen was tethered to the anions in the melt. The channel's gap, which the barrier for electrons subtracts, is unchecked, as are the density, the permittivity and the bonds.", "properties": {}}, "caveats": ["The barriers rest on the dipoles of the film's faces, which the potential and the assumed amount of hydrogen set, and the standard errors leave that out. The potential feels no long-range field, and nothing keeps a film unpolarised. So a stack's barriers are for the film's middle, between faces whose own can differ by 2 eV. An insulator that is grown on a sheet may meet it quite differently, and its screening of the sheet's gap isn't included.", "A stack has a gap if r²SCAN gives it over 0.3 eV at its one k-point. The others are averaged in, and the mean is unsound if they are the majority.", "By our own rule, a cell is partly crystallised if its cations' strongest Bragg peak is over half a perfect crystal's. Glassy ones have 0.15 to 0.4 of it, and some lie between.", "The hybrid's gaps of these glasses can miss those of real films by about 2 eV either way. Silica's is 9.9 eV against a measured 8.9 (Afanas'ev and Stesmans, 2000).", "The quick quench leaves defects in some films, such as molecules of water, or silicon with under four anions."], "this_stack": {"electron_barrier_ev": 0.146, "hole_barrier_ev": 3.247, "r2scan_gap_at_one_k_point_ev": 0.813}, "mean_of_all_stacks": {"electron_barrier_ev": -0.042, "hole_barrier_ev": 3.437, "percent_with_a_gap": 100.0}, "partly_crystallised": false, "strongest_bragg_peak_of_the_cations": 0.256, "closest_pair_across_without_hydrogen": {"atoms": "Te–O", "angstrom": 2.93}, "hydrogens_on_no_anion": 0, "quench_ps": 13.8, "structure_from_learned_potential": {"lattice_angstrom": [[12.271, 0.0, 0.0], [-6.135, 10.627, 0.0], [0.0, 0.0, 22.841]], "sites_fractional": [["Mo", 0.1569, 0.6387, 0.0771], ["Te", 0.8236, 0.3031, 0.9957], ["Te", 0.8228, 0.3061, 0.1534], ["Mo", 0.323, 0.9708, 0.0773], ["Te", 0.9926, 0.6399, 0.9967], ["Te", 0.9892, 0.6364, 0.1548], ["Mo", 0.1564, 0.1376, 0.0775], ["Te", 0.823, 0.8041, 0.9989], ["Te", 0.8233, 0.8034, 0.1568], ["Mo", 0.3234, 0.4716, 0.0778], ["Te", 0.987, 0.134, 0.0002], ["Te", 0.99, 0.1397, 0.1558], ["Mo", 0.4902, 0.805, 0.0778], ["Te", 0.1578, 0.4729, 0.999], ["Te", 0.1554, 0.4709, 0.1559], ["Mo", 0.4884, 0.302, 0.0767], ["Te", 0.1563, 0.9708, 0.9983], ["Te", 0.156, 0.9708, 0.1558], ["Mo", 0.6572, 0.6378, 0.0775], ["Te", 0.3222, 0.3048, 0.9989], ["Te", 0.3239, 0.3047, 0.156], ["Mo", 0.822, 0.9698, 0.0787], ["Te", 0.4902, 0.6379, 0.9992], ["Te", 0.4906, 0.6381, 0.1564], ["Mo", 0.6563, 0.1382, 0.0761], ["Te", 0.3238, 0.8046, 0.9984], ["Te", 0.3229, 0.8044, 0.1561], ["Mo", 0.8262, 0.4714, 0.0738], ["Te", 0.4882, 0.1362, 0.9978], ["Te", 0.49, 0.1372, 0.1554], ["Mo", 0.9898, 0.804, 0.077], ["Te", 0.6542, 0.4695, 0.9981], ["Te", 0.6605, 0.4682, 0.1524], ["Mo", 0.9896, 0.305, 0.0763], ["Te", 0.6567, 0.9701, 0.9989], ["Te", 0.6561, 0.973, 0.1569], ["O", 0.8692, 0.4811, 0.4126], ["O", 0.5368, 0.6444, 0.739], ["O", 0.2542, 0.796, 0.6232], ["O", 0.7925, 0.3305, 0.67], ["O", 0.7345, 0.02, 0.4861], ["O", 0.3616, 0.9683, 0.8435], ["Ti", 0.6685, 0.3716, 0.8245], ["Ti", 0.5285, 0.7929, 0.7061], ["O", 0.0884, 0.5155, 0.3441], ["O", 0.9034, 0.74, 0.4264], ["Ti", 0.7473, 0.4575, 0.6873], ["O", 0.4215, 0.1521, 0.6434], ["O", 0.3946, 0.3652, 0.6974], ["O", 0.2325, 0.8464, 0.7347], ["Ti", 0.1091, 0.7252, 0.6919], ["O", 0.5549, 0.8299, 0.3275], ["O", 0.5707, 0.0933, 0.4207], ["O", 0.7907, 0.272, 0.4838], ["O", 0.91, 0.5629, 0.6522], ["O", 0.1284, 0.5736, 0.673], ["O", 0.4187, 0.505, 0.4985], ["O", 0.7385, 0.7568, 0.3196], ["O", 0.7725, 0.5254, 0.8679], ["O", 0.9835, 0.1006, 0.6694], ["O", 0.8119, 0.0707, 0.5998], ["O", 0.7981, 0.7213, 0.8012], ["Ti", 0.5642, 0.629, 0.5142], ["O", 0.8002, 0.8911, 0.4055], ["Ti", 0.9907, 0.1721, 0.59], ["Ti", 0.4487, 0.7026, 0.3862], ["O", 0.9751, 0.3674, 0.7407], ["O", 0.0209, 0.748, 0.856], ["O", 0.8667, 0.5332, 0.2965], ["O", 0.559, 0.7742, 0.5378], ["O", 0.8566, 0.7376, 0.5695], ["O", 0.9772, 0.7546, 0.7277], ["O", 0.3911, 0.6806, 0.6569], ["Ti", 0.9122, 0.4267, 0.5028], ["O", 0.0991, 0.2153, 0.7772], ["O", 0.0696, 0.472, 0.4717], ["O", 0.571, 0.6899, 0.4224], ["Ti", 0.3845, 0.1612, 0.5652], ["Ti", 0.1675, 0.8254, 0.568], ["O", 0.119, 0.3156, 0.3207], ["Ti", 0.7005, 0.4761, 0.3032], ["O", 0.5916, 0.3968, 0.6548], ["Ti", 0.9156, 0.6585, 0.7953], ["O", 0.6956, 0.5457, 0.3731], ["Ti", 0.1351, 0.5357, 0.7784], ["O", 0.4543, 0.3325, 0.5623], ["O", 0.9182, 0.2135, 0.4029], ["O", 0.2901, 0.818, 0.5113], ["Ti", 0.5353, 0.9709, 0.3564], ["O", 0.3386, 0.4015, 0.8268], ["O", 0.5917, 0.3182, 0.4332], ["O", 0.3574, 0.562, 0.3355], ["O", 0.5789, 0.5907, 0.5917], ["O", 0.2512, 0.5992, 0.5485], ["O", 0.0479, 0.6171, 0.7655], ["O", 0.6069, 0.31, 0.3162], ["Sc", 0.234, 0.4362, 0.5137], ["O", 0.8121, 0.5055, 0.515], ["Ti", 0.9612, 0.4333, 0.652], ["O", 0.3078, 0.4391, 0.6069], ["O", 0.4617, 0.1155, 0.5154], ["Ti", 0.6537, 0.9459, 0.5553], ["Ti", 0.2469, 0.5137, 0.6574], ["O", 0.2678, 0.1883, 0.502], ["O", 0.4427, 0.8532, 0.4151], ["O", 0.2469, 0.482, 0.7337], ["Ti", 0.4729, 0.2541, 0.7056], ["O", 0.8036, 0.4895, 0.7636], ["Ti", 0.7472, 0.7203, 0.4045], ["O", 0.8288, 0.1239, 0.7295], ["Ti", 0.4669, 0.4381, 0.6171], ["Ti", 0.7509, 0.9205, 0.3369], ["Ti", 0.417, 0.9722, 0.4712], ["O", 0.2721, 0.6792, 0.808], ["O", 0.36, 0.1571, 0.764], ["O", 0.4757, 0.8789, 0.7486], ["O", 0.2894, 0.6084, 0.4301], ["Ti", 0.2001, 0.2535, 0.8415], ["O", 0.5219, 0.2562, 0.8633], ["Ti", 0.2045, 0.4593, 0.367], ["Ti", 0.1824, 0.6427, 0.4778], ["O", 0.2401, 0.1372, 0.8696], ["Ti", 0.8889, 0.7423, 0.6492], ["O", 0.7008, 0.6146, 0.4773], ["O", 0.565, 0.4465, 0.784], ["O", 0.3659, 0.2161, 0.3769], ["O", 0.6253, 0.8934, 0.6435], ["O", 0.8908, 0.0399, 0.3005], ["O", 0.9449, 0.3987, 0.5761], ["Ti", 0.76, 0.1414, 0.4365], ["O", 0.0779, 0.2751, 0.5342], ["O", 0.1121, 0.6992, 0.4189], ["Ti", 0.8011, 0.9902, 0.6779], ["O", 0.0559, 0.7651, 0.3281], ["O", 0.5166, 0.9553, 0.5509], ["O", 0.116, 0.2883, 0.8965], ["Ti", 0.0107, 0.2352, 0.7201], ["O", 0.8771, 0.2748, 0.2814], ["O", 0.0467, 0.6586, 0.5327], ["Ti", 0.7202, 0.7304, 0.7388], ["O", 0.6082, 0.5442, 0.2662], ["Ti", 0.5039, 0.1957, 0.3715], ["Ti", 0.3342, 0.8451, 0.7903], ["O", 0.6964, 0.8729, 0.7418], ["O", 0.8403, 0.8529, 0.6768], ["O", 0.2997, 0.9742, 0.4278], ["O", 0.7434, 0.6207, 0.6875], ["Ti", 0.4418, 0.4686, 0.7632], ["O", 0.1107, 0.0476, 0.4267], ["O", 0.2233, 0.3519, 0.4252], ["O", 0.4674, 0.0546, 0.3221], ["Sc", 0.3844, 0.7674, 0.5782], ["Ti", 0.1175, 0.0273, 0.5136], ["O", 0.2264, 0.0054, 0.5677], ["O", 0.0645, 0.4541, 0.8482], ["O", 0.0615, 0.8066, 0.6313], ["O", 0.0641, 0.3316, 0.648], ["O", 0.6167, 0.2719, 0.7442], ["Ti", 0.7174, 0.4686, 0.4427], ["Ti", 0.9498, 0.2065, 0.3261], ["O", 0.7641, 0.2997, 0.8337], ["O", 0.0093, 0.0401, 0.5587], ["Ti", 0.2457, 0.2122, 0.4251], ["Ti", 0.9954, 0.5856, 0.359], ["Sc", 0.1093, 0.8649, 0.4085], ["O", 0.7113, 0.0515, 0.3571], ["Ti", 0.9091, 0.6888, 0.5083], ["Sc", 0.7797, 0.2564, 0.7522], ["O", 0.0672, 0.8576, 0.499], ["Ti", 0.3729, 0.1251, 0.8388], ["H", 0.5246, 0.5155, 0.2814], ["H", 0.0037, 0.7672, 0.2972], ["H", 0.6837, 0.6846, 0.2937], ["H", 0.8945, 0.3604, 0.2852], ["H", 0.0939, 0.3512, 0.8824], ["H", 0.973, 0.4071, 0.8477], ["H", 0.7342, 0.5764, 0.8745], ["H", 0.0332, 0.8311, 0.8621]]}, "structure_after_r2scan": {"lattice_angstrom": [[12.271, 0.0, 0.0], [-6.135, 10.627, 0.0], [0.0, 0.0, 22.841]], "sites_fractional": [["Mo", 0.2223, 0.6468, 0.0836], ["Te", 0.8896, 0.3109, 0.0037], ["Te", 0.8907, 0.3109, 0.162], ["Mo", 0.3894, 0.9764, 0.0842], ["Te", 0.0554, 0.645, 0.0045], ["Te", 0.0565, 0.6433, 0.1637], ["Mo", 0.2214, 0.1449, 0.0852], ["Te", 0.8874, 0.8096, 0.006], ["Te", 0.8879, 0.81, 0.1653], ["Mo", 0.3895, 0.4767, 0.0841], ["Te", 0.0541, 0.1397, 0.0061], ["Te", 0.0545, 0.1443, 0.1637], ["Mo", 0.5514, 0.8119, 0.082], ["Te", 0.2227, 0.4783, 0.0058], ["Te", 0.2213, 0.4771, 0.1618], ["Mo", 0.5486, 0.3053, 0.0852], ["Te", 0.2202, 0.9764, 0.0068], ["Te", 0.2218, 0.9763, 0.1631], ["Mo", 0.7208, 0.6469, 0.0855], ["Te", 0.3864, 0.309, 0.0052], ["Te", 0.3861, 0.3107, 0.1648], ["Mo", 0.8885, 0.9754, 0.0855], ["Te", 0.5549, 0.644, 0.0048], ["Te", 0.552, 0.6495, 0.1611], ["Mo", 0.7221, 0.1475, 0.0834], ["Te", 0.3862, 0.8116, 0.0032], ["Te", 0.388, 0.8108, 0.1632], ["Mo", 0.8933, 0.4773, 0.0837], ["Te", 0.5534, 0.1436, 0.0048], ["Te", 0.5546, 0.1422, 0.1638], ["Mo", 0.0521, 0.8077, 0.0851], ["Te", 0.7193, 0.4753, 0.0087], ["Te", 0.7223, 0.4746, 0.1599], ["Mo", 0.0539, 0.3083, 0.0831], ["Te", 0.7236, 0.9794, 0.0056], ["Te", 0.7184, 0.9772, 0.1615], ["O", 0.8576, 0.4807, 0.4061], ["O", 0.5242, 0.6473, 0.737], ["O", 0.248, 0.8114, 0.6199], ["O", 0.7942, 0.3349, 0.6735], ["O", 0.7165, 0.0093, 0.4852], ["O", 0.3468, 0.9716, 0.8447], ["Ti", 0.6544, 0.3747, 0.8257], ["Ti", 0.5137, 0.7937, 0.7071], ["O", 0.0786, 0.5231, 0.3379], ["O", 0.8789, 0.7333, 0.4265], ["Ti", 0.7283, 0.4518, 0.6869], ["O", 0.4114, 0.1418, 0.6431], ["O", 0.3851, 0.3657, 0.7014], ["O", 0.2221, 0.8438, 0.7351], ["Ti", 0.1024, 0.73, 0.6891], ["O", 0.5336, 0.8271, 0.3223], ["O", 0.5523, 0.0898, 0.4164], ["O", 0.7715, 0.265, 0.4696], ["O", 0.8711, 0.5541, 0.6398], ["O", 0.104, 0.5814, 0.6537], ["O", 0.3966, 0.5009, 0.5001], ["O", 0.7099, 0.7445, 0.313], ["O", 0.7725, 0.5373, 0.8624], ["O", 0.9699, 0.103, 0.6665], ["O", 0.7948, 0.0686, 0.5984], ["O", 0.7982, 0.7312, 0.7975], ["Ti", 0.544, 0.6227, 0.514], ["O", 0.7794, 0.8816, 0.3979], ["Ti", 0.9716, 0.1664, 0.5898], ["Ti", 0.4298, 0.7012, 0.3806], ["O", 0.9673, 0.3538, 0.7641], ["O", 0.0249, 0.7443, 0.8468], ["O", 0.86, 0.535, 0.2913], ["O", 0.5407, 0.7696, 0.5383], ["O", 0.8381, 0.7318, 0.5649], ["O", 0.9617, 0.7426, 0.721], ["O", 0.3719, 0.6882, 0.6576], ["Ti", 0.8915, 0.4191, 0.4864], ["O", 0.1004, 0.2166, 0.769], ["O", 0.0568, 0.4708, 0.4656], ["O", 0.5495, 0.6857, 0.4183], ["Ti", 0.3661, 0.1537, 0.5674], ["Ti", 0.1552, 0.8312, 0.5649], ["O", 0.0953, 0.312, 0.3182], ["Ti", 0.6899, 0.4687, 0.2939], ["O", 0.5743, 0.3903, 0.653], ["Ti", 0.9003, 0.6549, 0.7939], ["O", 0.6871, 0.5457, 0.3654], ["Ti", 0.1128, 0.5333, 0.7927], ["O", 0.4084, 0.3184, 0.569], ["O", 0.9084, 0.1845, 0.4061], ["O", 0.2774, 0.8206, 0.5075], ["Ti", 0.5164, 0.9676, 0.3519], ["O", 0.3253, 0.4087, 0.8255], ["O", 0.575, 0.3184, 0.4303], ["O", 0.3394, 0.5607, 0.33], ["O", 0.5617, 0.583, 0.5903], ["O", 0.2378, 0.6026, 0.542], ["O", 0.0377, 0.6085, 0.7582], ["O", 0.6001, 0.307, 0.3135], ["Sc", 0.2106, 0.4362, 0.5063], ["O", 0.8026, 0.5068, 0.5061], ["Ti", 0.9403, 0.4395, 0.635], ["O", 0.2916, 0.4476, 0.6157], ["O", 0.4433, 0.1151, 0.5135], ["Ti", 0.6372, 0.942, 0.5553], ["Ti", 0.2233, 0.5224, 0.66], ["O", 0.2499, 0.1879, 0.4944], ["O", 0.425, 0.8515, 0.4108], ["O", 0.2167, 0.4959, 0.7366], ["Ti", 0.4592, 0.2484, 0.7044], ["O", 0.7951, 0.4853, 0.7623], ["Ti", 0.7199, 0.7093, 0.3987], ["O", 0.8159, 0.1261, 0.7279], ["Ti", 0.4414, 0.4366, 0.6205], ["Ti", 0.7305, 0.9115, 0.3292], ["Ti", 0.4033, 0.9758, 0.4672], ["O", 0.2509, 0.682, 0.8193], ["O", 0.3494, 0.1577, 0.7639], ["O", 0.4598, 0.8712, 0.7545], ["O", 0.2715, 0.6083, 0.4245], ["Ti", 0.1853, 0.2578, 0.8387], ["O", 0.5072, 0.2614, 0.8625], ["Ti", 0.1875, 0.4612, 0.3615], ["Ti", 0.1679, 0.648, 0.474], ["O", 0.2273, 0.1448, 0.8684], ["Ti", 0.8684, 0.7291, 0.645], ["O", 0.6676, 0.5994, 0.4711], ["O", 0.5624, 0.4594, 0.7866], ["O", 0.3516, 0.216, 0.3717], ["O", 0.6109, 0.8947, 0.6443], ["O", 0.8731, 0.0341, 0.2966], ["O", 0.9111, 0.3872, 0.5632], ["Ti", 0.7471, 0.125, 0.4314], ["O", 0.0705, 0.2845, 0.5401], ["O", 0.0954, 0.7021, 0.4156], ["Ti", 0.7884, 0.9907, 0.6775], ["O", 0.0362, 0.7696, 0.3257], ["O", 0.5026, 0.9546, 0.5498], ["O", 0.0918, 0.2863, 0.8897], ["Ti", 0.9989, 0.2427, 0.7218], ["O", 0.8419, 0.2684, 0.3012], ["O", 0.039, 0.6639, 0.5295], ["Ti", 0.7114, 0.7343, 0.7369], ["O", 0.5778, 0.5171, 0.2624], ["Ti", 0.4898, 0.1941, 0.3677], ["Ti", 0.3178, 0.8434, 0.7953], ["O", 0.6865, 0.876, 0.7409], ["O", 0.8243, 0.8473, 0.6731], ["O", 0.2848, 0.9757, 0.4242], ["O", 0.7237, 0.6154, 0.6883], ["Ti", 0.4363, 0.4743, 0.7654], ["O", 0.093, 0.0465, 0.4207], ["O", 0.2068, 0.3528, 0.4205], ["O", 0.449, 0.0531, 0.3185], ["Sc", 0.3691, 0.7684, 0.5757], ["Ti", 0.1008, 0.0308, 0.5077], ["O", 0.2051, 0.0096, 0.5667], ["O", 0.0382, 0.4709, 0.865], ["O", 0.0431, 0.7984, 0.6264], ["O", 0.0335, 0.3397, 0.6509], ["O", 0.6067, 0.2776, 0.7425], ["Ti", 0.7001, 0.47, 0.436], ["Ti", 0.931, 0.1966, 0.3271], ["O", 0.7428, 0.2972, 0.8371], ["O", 0.9884, 0.0404, 0.5513], ["Ti", 0.2291, 0.2119, 0.4183], ["Ti", 0.9814, 0.5892, 0.3524], ["Sc", 0.0942, 0.8688, 0.4041], ["O", 0.6934, 0.0424, 0.3548], ["Ti", 0.8997, 0.6891, 0.5043], ["Sc", 0.7761, 0.2638, 0.7569], ["O", 0.056, 0.8612, 0.4945], ["Ti", 0.3573, 0.1279, 0.8398], ["H", 0.4915, 0.475, 0.2766], ["H", 0.9886, 0.7747, 0.2932], ["H", 0.6544, 0.6735, 0.2871], ["H", 0.8805, 0.3563, 0.2907], ["H", 0.0706, 0.3536, 0.8853], ["H", 0.9468, 0.4147, 0.8637], ["H", 0.7431, 0.5787, 0.8888], ["H", 0.0133, 0.7874, 0.8795]]}, "definitions": "The barrier for holes is the channel's valence edge less the insulator's, and that for electrons is the insulator's conduction edge less the channel's. By our own rule, the glass's valence edge passes over one filled level for every 20 anions, which in oxides usually puts it 0.2 to 0.7 eV under the highest, and with nitrogen can put it further. Its conduction edge passes over up to as many empty levels that are spread over fewer than ten atoms.", "run_times": ["r²SCAN and HSE06 on the channel in our DFT code, 2 runs (3 to 12 atoms): 17 to 235 s each on 16 vCPUs (AMD EPYC, Intel Xeon).", "melt, quench and vibrations of the glass with PET-MAD, 6 runs (106 atoms): 1,578 to 1,669 s each on 4 vCPUs (AMD EPYC).", "r²SCAN relaxation of the glass in our DFT code, 6 runs (106 atoms): 140 to 824 s each on 16 vCPUs (AMD EPYC, Intel Xeon).", "levels of the glass in our DFT code, once with HSE06 and twice with dielectric-dependent PBE0, 6 runs (106 atoms): 296 to 1,146 s each on 16 vCPUs (AMD EPYC, Intel Xeon).", "melt and quench of the film with PET-MAD, 16 runs (142 atoms): 2,357 to 2,629 s each on 4 vCPUs (AMD EPYC).", "relaxation of the sheet on the film with PET-MAD and D3, 16 runs (178 atoms): 310 to 706 s each on 4 vCPUs (AMD EPYC, Intel Xeon).", "r²SCAN+rVV10 relaxation of the stack in our DFT code, 16 runs (178 atoms): 113 to 426 s each on 16 vCPUs (AMD EPYC, Intel Xeon)."]}